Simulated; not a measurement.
{"formula": "BiAlSeCl4", "space_group": "I-4", "property": "refractive index and optical absorption", "method": {"name": "r²SCAN with spin–orbit coupling, by independent particles, with the shift that would give HSE06's gap without the coupling, and without excitons, local fields or phonons", "program": "dft", "known_error": "In our tests it missed 15 measured gaps of compounds of Tl, Pb or Bi by 0.4 eV on average, mostly too low, and eight refractive indices were 4% too high."}, "notes": ["Each transition is smeared by 0.1 eV, which limits how well an onset is placed.", "The remaining notes are on the crystal's structure and ground state.", "Without spin–orbit coupling, the gap in r²SCAN+rVV10 of a compound of Pb, Bi or Po can be far wider than the real one, as it is in PbTe and Bi₂Te₃.", "With spin–orbit coupling a gap in r²SCAN+rVV10 is usually too narrow, so it needn't be nearer the real one than the gap without."], "values": {"refractive_index_at_long_wavelengths": 2.14, "electronic_permittivity": 4.59, "refractive_index_at_589_nm": 2.3, "refractive_index_at_589_nm_by_polarisation": {"across c": 2.28, "along c": 2.32}, "birefringence_at_long_wavelengths": 0.023, "birefringence_at_589_nm": 0.036, "abbe_number": null, "onset_of_direct_absorption_at_1_per_μm_eV": 2.74, "onset_above_band_gap_eV": 0.54, "onset_of_direct_absorption_at_10_per_μm_eV": 3.3, "direct_absorption_at_589_nm_per_μm": 0, "efficiency_of_an_ideal_solar_cell_0.5_μm_thick_by_direct_absorption_percent": 8.6}, "structure": {"cell": {"a": 11.931, "c": 11.15}, "sites": [["Bi", "8g", 0.061, 0.1589, 0.1206], ["Al", "8g", 0.0721, 0.3025, 0.4629], ["Se", "8g", 0.0561, 0.1483, 0.8679], ["Cl", "8g", 0.0519, 0.1359, 0.3873], ["Cl", "8g", 0.0848, 0.6326, 0.5191], ["Cl", "8g", 0.1073, 0.6515, 0.1818], ["Cl", "8g", 0.1822, 0.2999, 0.6158]], "relaxed_in": "r²SCAN+rVV10", "starting_structure": "a measured one from the Crystallography Open Database"}, "ground_state": {"method": "r²SCAN+rVV10", "program": "dft", "energy_above_hull_meV_per_atom": 5, "magnetic_order": "none"}, "notes_on_the_results": {"notes": ["Every transition is moved up by 0.46 eV, which without the coupling would make the least direct gap 3.44 eV, as in HSE06. The coupling narrows r²SCAN's least direct gap by 1.20 eV, to 1.78 eV, which the shift makes 2.24 eV. It narrows r²SCAN's band gap by 1.22 eV, and the same change turns the 3.42 eV in HSE06 into 2.20 eV.", "Direct absorption that is under 1 per μm, but can still matter in a thick piece, begins at the least direct gap of 2.24 eV.", "The polarisations' onsets lie close together: their spread, from where one reaches 1 per μm to where all do, is 0.05 eV.", "Up to 9 eV, the mean ε₂, smoothed, has peaks of 4.2 at 3.6 eV, 5.3 at 4.3 eV and 7.9 at 5.7 eV.", "The mean index rises by 0.1448 from 656 to 486 nm, for an Abbe number of 9.0, which doesn't count, since the crystal absorbs at or near those wavelengths.", "Sunlight (AM1.5G) offers 10.6 mA/cm² above the band gap of 2.20 eV, of which a film 500 nm thick on a mirror, with no reflection at its front, absorbs 5.0. With only the radiative loss of a perfect absorber with that gap, a film's efficiency would be 8.6%.", "Without the coupling, by the same functional and shift, absorption would reach 1 per μm at 3.57 eV, which is 0.15 eV above its band gap of 3.42 eV; the spread between polarisations would be 0.12 eV; the index at 589 nm would be 2.20; the Abbe number would be 14.5; a film's efficiency would be 1.0%."]}, "run_times": {"this_property": ["r²SCAN single point, 2 runs (28 atoms): 12 s (16 k-points) and 44 s (4×4×4 k-mesh) on 4 vCPUs (AMD EPYC 9R45).", "r²SCAN single point with band energies (28 atoms, 16 k-points, bands at 14 k-points): 46 s on 4 vCPUs (Intel Xeon 6975P-C).", "r²SCAN single point with band energies (28 atoms, 16 k-points, bands at 17 k-points): 12 s on 16 vCPUs (AMD EPYC 9R45).", "HSE06 single point with band energies (28 atoms, 16 k-points, bands at 2 k-points): 74 s on 32 vCPUs (AMD EPYC).", "r²SCAN+SOC single point with band energies (28 atoms, 16 k-points, with a search for the band edges over many further k-points): 5 s on one H100 GPU.", "r²SCAN+SOC single point with independent-particle optics (28 atoms, 45 k-points, 360-point k-mesh for the optics, 280 empty bands): 52 min on 32 vCPUs (AMD EPYC).", "r²SCAN single point with independent-particle optics, 2 runs (28 atoms, 140 empty bands): 3.8 min (3×3×3 k-mesh) and 7.8 min (45 k-points, 360-point k-mesh for the optics) on 16 vCPUs (AMD EPYC).", "Together these used 32 vCPU-hours and 5 s of an H100."]}}